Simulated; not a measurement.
{"formula": "YScPt", "space_group": "P-62m", "property": "Bader charges", "method": {"name": "r²SCAN, with Bader's analysis of the density", "program": "our DFT code", "known_error": "In our tests on over 100 crystals, our DFT code's and VASP's mean charges of an element differed by 0.01 e in the median, and by about 0.3 e at most, in perchlorates, where our DFT code's match a calculation with all the electrons."}, "notes": ["Sites are numbered by element in the order of the structure's list, and are given only where an element's atoms differ by 0.05 e or more.", "A Bader charge is not an oxidation state: in a salt it's usually smaller, and in an alloy it also counts how the atoms share the space.", "Our own script averages the atoms' charges, and gives any maximum of the density on a bond between two like atoms of a non-metal or metalloid to those atoms.", "Electrons between the atoms, as in an electride, count as an atom's unless the density has a maximum there.", "The values leave out spin–orbit coupling."], "caution": "The crystal's structure or ground state is in some doubt; see the notes after the results.", "structure": {"cell": {"a": 7.088, "c": 4.674}, "sites": [["Y", "3f", 0.4107, 0, 0], ["Sc", "3g", 0.7429, 0, 0.5], ["Pt", "1a", 0, 0, 0], ["Pt", "2d", "1/3", "2/3", 0.5]], "relaxed_in": "r²SCAN", "starting_structure": "a calculated one from the Alexandria database"}, "values": {"mean_charges_e": {"Y": 1.61, "Sc": 1.43, "Pt": -3.04}, "charges_of_unlike_sites_e": {"Pt1": -3.39, "Pt2": -2.87}, "mean_basin_volumes_Å3": {"Y": 16.8, "Sc": 12.5, "Pt": 38.4}}, "ground_state": {"method": "r²SCAN", "program": "our DFT code", "energy_above_hull_meV_per_atom": 29, "magnetic_order": "none"}, "notes_on_the_results": {"notes": ["The remaining notes are on the crystal's structure and ground state.", "The crystal lies 29 meV per atom above another structure of this formula, one from our own calculations in space group Pnma."]}, "run_times": {"this_property": ["Our DFT code, r²SCAN single point with Bader charges (9 atoms, 539 k-points): 27 s on 4 vCPUs (AMD EPYC)."]}}